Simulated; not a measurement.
{"formula": "BaHfF6", "space_group": "Cmme", "property": "spin–orbit splittings at the band edges", "method": {"name": "r²SCAN with spin–orbit coupling", "program": "dft", "known_error": "In our tests on 11 semiconductors with no atom heavier than tellurium, r²SCAN's split-off energies were typically 5% under the measured ones (in Carrier and Wei, arXiv:cond-mat/0403409), while its gaps are usually too narrow, and its spin splittings have had only one test against measurement (Sakano et al., arXiv:1205.3005)."}, "notes": ["The bands, and so the gap, were made self-consistent with spin–orbit coupling, with no atom moved.", "The crystal has an inversion, which with time reversal keeps every level twofold, so no band's spins are split.", "Coordinates of k are in the reciprocal axes of the conventional cell.", "The remaining notes are on the crystal's structure and ground state.", "The gap of a halide in r²SCAN is typically 25 to 35% too narrow, by our tests.", "With spin–orbit coupling a gap in r²SCAN is usually too narrow, so it needn't be nearer the real one than the gap without."], "structure": {"cell": {"a": 7.578, "b": 11.487, "c": 5.459}, "sites": [["Ba", "4g", 0, 0.25, 0.4375], ["Hf", "4a", 0.25, 0, 0], ["F", "8m", 0, 0.0656, 0.1571], ["F", "16o", 0.1922, 0.1259, 0.7525]], "relaxed_in": "r²SCAN", "starting_structure": "a calculated one from the Materials Project"}, "values": {"r²SCAN_gap_without_the_coupling_eV": 8.05, "r²SCAN_gap_with_the_coupling_eV": 7.92, "valence_top_at": "Γ", "conduction_bottom_at": "zone-boundary point k = (0, 1, 0)", "valence_spin_splitting_meV": 0, "valence_spin_splitting_coefficient_α_eV_Å": 0, "conduction_spin_splitting_meV": 0, "conduction_spin_splitting_coefficient_α_eV_Å": 0}, "ground_state": {"method": "r²SCAN", "program": "dft", "energy_above_hull_meV_per_atom": 9, "magnetic_order": "none"}, "notes_on_the_results": {"notes": ["Without the coupling, neither edge is a threefold level that lies clear of the other bands, so no split-off energy is given.", "The remaining notes are on the crystal's structure and ground state.", "The crystal lies 9 meV per atom above another structure of this formula, one built by analogy with a form of BaZrF₆, in space group P2_1/c."]}, "run_times": {"this_property": ["r²SCAN+SOC single point with band energies (16 atoms, 48 k-points, with a search for the band edges over many further k-points): 9 s on 16 vCPUs (AMD EPYC)."]}}